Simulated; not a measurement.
{"formula": "HfZr2As2", "space_group": "P4/mbm", "property": "electric field gradients and quadrupole couplings", "method": {"name": "r²SCAN", "program": "dft", "known_error": "In our tests on 74 crystals, 83 quadrupole couplings of various elements lay typically 10% from the measured ones, and within 25% four times in five, though small ones can be far off."}, "notes": ["The gradients are for atoms at rest. Vzz is the tensor's principal value of largest size. A coupling is the size of eQVzz/h, for the isotope's tabulated quadrupole moment Q (Stone, IAEA, INDC(NDS)-0833, 2021).", "Spin–orbit coupling is left out, which can move the gradients at and beside Hf. In our tests it moved some heavy elements' by next to nothing, and Bi's in Bi₂Se₃ by over half."], "caution": "Some of these results are doubtful; see the notes after them.", "values": {"sites": {"Hf": {"Vzz_1e21_V_per_m2": -16.0, "asymmetry": 0.0, "isotope": "177Hf", "quadrupole_coupling_size_MHz": 1304, "highest_NQR_line_MHz": 279}, "Zr": {"Vzz_1e21_V_per_m2": 4.11, "asymmetry": 0.62, "isotope": "91Zr", "quadrupole_coupling_size_MHz": 17.5, "highest_NQR_line_MHz": 4.93}, "As": {"Vzz_1e21_V_per_m2": 3.75, "asymmetry": 0.41, "Vzz_axis": "at right angles to c (towards a neighbouring As)", "isotope": "75As", "quadrupole_coupling_size_MHz": 28.2, "highest_NQR_line_MHz": 14.5}}}, "structure": {"cell": {"a": 7.222, "c": 3.673}, "sites": [["Hf", "2a", 0, 0, 0], ["Zr", "4h", 0.1567, 0.6567, 0.5], ["As", "4g", 0.355, 0.855, 0]], "relaxed_in": "r²SCAN", "starting_structure": "a calculated one from the Alexandria database"}, "ground_state": {"method": "r²SCAN", "program": "dft", "energy_above_hull_meV_per_atom": 42, "magnetic_order": "none"}, "notes_on_the_results": {"notes": ["By Löwdin's projections, As's p orbital along the axis of Vzz holds 1.20 electrons, and the two across it 1.29 each on average. These counts move charge from anions to cations, so they compare only between sites with like neighbours, and to about 0.03 electron. In our tests an imbalance of under 0.2 electron followed the gradient poorly.", "At Hf and Zr, a coarser mesh of k-points may change the gradient by up to a quarter, or by 0.04 × 10²¹ V/m² where it is small."]}, "run_times": {"this_property": ["r²SCAN single point with electric field gradients (10 atoms, 2,106 k-points): 18 s on 16 vCPUs (AMD EPYC).", "r²SCAN single point with electric field gradients (10 atoms, 980 k-points): 28 s on 4 vCPUs (AMD EPYC).", "r²SCAN single point (10 atoms, 448 k-points): 30 s on 4 vCPUs (AMD EPYC).", "Together these used 8.7 vCPU-minutes."]}}